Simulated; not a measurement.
{"formula": "WO3", "space_group": "P2_1/c", "property": "point defect", "of": {"defect": "F on O's site", "site": ["O", "4e", 0.0229, 0.2406, 0.7353]}, "method": {"name": "r²SCAN supercell at one k-point, searched from several starting structures in PBEsol, relaxed in VASP, given its energies by single points in our DFT code, corrected for its size, and set against HSE06's band edges, with VASP's changes of energy in a larger supercell of 128 atoms", "program": "VASP 6.6.1 for the supercells' structures, with our DFT code for their energies, our DFT code for the band edges and the permittivity, and pydefect 0.10.1 for the correction", "known_error": "Twenty donors' levels were 0.15 eV from measured ones on average, but the seven deeper than 0.1 eV were 0.4 off and the worst 1.4; formation energies were 0.5 eV off for Schottky and Frenkel pairs, nearly all in halides, and a like calculation of neutral oxygen vacancies was 0.8 eV off; those tests had no larger supercell. All those tests but the oxygen vacancies' had VASP's energies for the supercells, and not our DFT code's. The cells weren't relaxed again in our DFT code, which would usually change the energies only slightly."}, "notes": ["Only the nearest neighbours are listed, so longer bonds may be left out. An element's sites are numbered in the order in which the structure lists them. In such a compound of W, HSE06's gap may be too wide as well as too narrow, and the levels' depths err with it. The edges' error also passes into the formation energies of charged states, and of those with a shallow or localised carrier.", "The remaining notes are on the crystal's structure and ground state.", "The gap in r²SCAN is typically 20 to 30% too narrow, by our tests."], "caution": "Some of these results are doubtful; see the notes after them.", "values": {"host_band_gap_eV": 2.9, "stable_charges": [1, 0], "further_charges_may_be_stable": true, "transition_levels": [{"charges": "+1/0", "above_valence_band_eV": 2.9, "below_conduction_band_eV": 0.0, "kind": "shallow donor"}], "formation_energy_with_fermi_level_at_valence_band_top_eV": {"+1": -2.96, "0": -0.06}, "formation_energy_with_fermi_level_in_mid_gap_eV": -1.51, "growth_for_these_energies": {"favours_the_defect": "most", "chemical_potentials_from_elements_at_0_K_eV": {"F": -3.07, "O": -2.29}, "in_equilibrium_with": ["solid W₉O₂₆ (structure by analogy)", "solid WO₂F₂ from the Materials Project"]}}, "structure": {"cell": {"a": 7.341, "b": 7.554, "c": 10.603, "beta": 133.12}, "sites": [["W", "4e", 0.0331, 0.0301, 0.2807], ["W", "4e", 0.4688, 0.5255, 0.7168], ["O", "4e", 0.0229, 0.2406, 0.7353], ["O", "4e", 0.2134, 0.0106, 0.9951], ["O", "4e", 0.2238, 0.0355, 0.5055], ["O", "4e", 0.2787, 0.5339, 0.2787], ["O", "4e", 0.2801, 0.5336, 0.7807], ["O", "4e", 0.5026, 0.7405, 0.2206]], "relaxed_in": "r²SCAN", "starting_structure": "a measured one from the Crystallography Open Database"}, "ground_state": {"method": "r²SCAN", "program": "our DFT code", "energy_above_hull_meV_per_atom": 0, "magnetic_order": "none"}, "notes_on_the_results": {"notes": ["Charges from +1 to −1 were calculated, in a supercell of 64 atoms whose images lie 10.5 Å apart. There, at one mean-value k-point, away from Γ, VASP relaxed 26 defect structures with PBEsol, and then, with r²SCAN, the best at each charge that the defect held. A relaxation stops, often at its first step in the second functional, once it is predicted to gain under 4 meV more in the first or 8 meV in the second, and that gain is counted. One that runs out of steps may have up to 50 meV left. The size correction (after Kumagai and Oba) uses a static permittivity of 11 to over 200 by axis. Each of three sites of O had its own search through the charges. The numbers here are for the site O1, on which the defect costs least in r²SCAN, to within 0.05 eV, at a charge of +1. Of the six sites that O has, only three were calculated.", "Aligned by the mean electrostatic potential, HSE06's valence-band top lies 0.67 eV below r²SCAN's, and its conduction-band bottom 0.30 eV above r²SCAN's, whose gap is 1.93 eV with the supercell's settings. These values leave out spin–orbit coupling, which narrows the ground state's gap by 0.08 eV. Unless it is said below, a deep level stays put while those edges move, so its depth changes by that edge's shift.", "The formation energies and levels are from single points in our DFT code with r²SCAN, at the same k-point, on the structures that VASP relaxed: the perfect cell's and the defect's at charges of +1 and −1. The elements' energies are our DFT code's too, as the chemical potentials are. The structures, the spins, the orbitals that decide which states count, the band masses and the changes in the larger supercell are VASP's. So are r²SCAN's own gap and band edges above. Any other structure's energy is VASP's, plus the two codes' difference at the nearest of those charges.", "With r²SCAN, VASP also relaxed the states that are stable or nearly so in a larger supercell, of 128 atoms whose images lie 13.0 Å apart, and corrected them likewise. That changed their energies by +0.08 eV at +1. The results include those changes, while the structures and any other state's energy are the first cell's. Counting from the valence-band top, the first cell alone gave (+1/0) shallow, under 0.01 eV from the conduction-band bottom by a hydrogen-like model.", "The level (+1/0) is shallow: no deeper state of its electron was found by a search that began in PBEsol, and a hydrogen-like model with a calculated band mass of 0.44 free-electron masses binds it by under 0.01 eV.", "At a charge of +1, it has 2 W at 2.07 to 2.11 Å, where O had 2 W at 1.79 to 2.07 Å.", "At a charge of −1 each of the search's usual starting structures that settled in PBEsol, on this site and two others, left the extra electrons in its conduction band, which lies too low, or just below it, in an orbital that reaches far from the defect. In the perfect supercell, the best of nine other k-points puts the lowest empty level 0.31 eV higher than the usual one does. So twelve distorted starting structures were relaxed again at that k-point, whose total energies can't be set against the usual one's. None on this site gave a settled structure with those electrons localised below the usual k-point's conduction band. A DX centre isn't ruled out.", "The levels on the other sites are only for information, and are from r²SCAN's energies in the first supercell, counted from HSE06's valence-band top. On O3 it costs 0.05 eV more in mid-gap, and has (+1/0) shallow, under 0.01 eV from the conduction-band bottom by a hydrogen-like model. On O5 it costs 0.16 eV more in mid-gap, and has (+1/0) shallow, under 0.01 eV from the conduction-band bottom by a hydrogen-like model.", "These further numbers aren't settled. A state at a charge of 0 isn't counted, since some of the charge is in a band. If it is counted, then by r²SCAN's own states, at +1, 0 and −1, (+1/0) lies 0.17 eV inside the conduction band. A carrier in a wide orbital is counted from its band edge there, and moves with it from r²SCAN to HSE06. The energy of so spread an electron depends on the cell. At its one k-point, the perfect crystal's lowest empty level lies 0.43 eV above the conduction-band bottom.", "With the Fermi level at the valence-band top, the formation energy is 3.34 eV at a charge of −1. By these runs that charge is never stable, and in a larger cell the defect may not keep it.", "F₂ and O₂ are taken as no richer than at 1000 K and 1 bar, and all else is at 0 K. When neutral it costs about nothing, so it mixes freely with the host."]}, "run_times": {"this_property": ["Our DFT code, HSE06 single point with band energies (32 atoms, 3×3×3 k-mesh, bands at 6 k-points): 4.5 min on 16 vCPUs (AMD EPYC).", "Our DFT code, r²SCAN single point with band energies (32 atoms, 54 k-points, bands at 4 k-points): 7 s on 16 vCPUs (AMD EPYC).", "Our DFT code, r²SCAN DFPT Γ-point phonons, permittivity and Born charges with their ground state (32 atoms, 36 k-points, 36-point k-mesh for the density and further k-points of its own for the field's response): 10 s on one H100 GPU.", "Our DFT code, r²SCAN DFPT Γ-point phonons with their ground state (32 atoms, 128 k-points): 2.9 min on 16 vCPUs (AMD EPYC).", "pydefect, finite-size charge corrections, 29 runs: 2 to 4 s each on 4 vCPUs (AMD EPYC), summing to 71 s.", "Our DFT code, r²SCAN single point, 3 runs (64 atoms, 1 k-point): from 28 s to 38 s (charged cell) on 4 vCPUs (Intel Xeon), summing to 1.7 min.", "Its runs, timed or not, include those on the perfect crystal, and any on an element, but not those behind its hull of competing phases."]}}